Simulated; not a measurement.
{"formula": "AgGaSe2", "space_group": "I-42d", "property": "an insulator's gap by self-consistent GW, the same whatever the starting functional", "method": {"name": "QSGW, starting from the crystal as relaxed in r²SCAN", "program": "VASP 6.6.1; our DFT code", "as_run": ["QSGW, by VASP on top of our DFT code's G₀W₀, on the structure that r²SCAN relaxed in our DFT code, without spin–orbit coupling or phonons. Starting from HSE06, the levels and orbitals are iterated in both G and the screening."], "by_quantity": ["band gap, least direct gap: QSGW"], "in_general": "Quasiparticle self-consistent GW iterates the levels and orbitals until they reproduce themselves, so it doesn't depend on the starting functional. Its screening lacks the attraction between electrons and holes and is too weak, so its gaps were 0.55 eV wider than measured ones on average over 154 crystals (Großmann and colleagues, 2025). Spin–orbit coupling and phonons, which both narrow gaps, are left out. Our DFT code calculates the first step and VASP the further cycles. Our own scripts extrapolate the first step in plane waves and k-points, add the cycles' change, corrected for their coarse mesh, and interpolate onto denser bands."}, "notes": ["QSGW, by VASP on top of our DFT code's G₀W₀, on the structure that r²SCAN relaxed in our DFT code, without spin–orbit coupling or phonons. Starting from HSE06, the levels and orbitals are iterated in both G and the screening."], "values": {"band_gap_by_QSGW_in_eV": 1.98, "least_direct_gap_by_QSGW_in_eV": 1.98}, "structure": {"cell": {"a": 6.016, "c": 10.995}, "sites": [["Ag", "4a", 0, 0, 0], ["Ga", "4b", 0, 0, 0.5], ["Se", "8d", 0.2823, 0.25, 0.125]], "relaxed_in": "r²SCAN", "starting_structure": "a measured one from the Crystallography Open Database"}, "notes_on_the_results": {"notes": ["Band gap by QSGW: 1.98 eV, direct, at Γ.", "Between the two edge states HSE06 gives a gap of 1.40 eV, one step of GW from it gives 1.73 and QSGW gives 1.98."], "on_the_method": {"caveats": ["The numerical error is about ±0.09 eV, its largest part from the first step's extrapolations."], "uncertainty_of_the_calculation": {"band gap": "0.09 eV"}}}, "run_times": {"this_calculation": ["Our DFT code, G₀W₀@HSE06 quasiparticle energies with their ground state, 2 runs (8 atoms, 516 bands, 100 eV screening cutoff): 6.3 min (32 k-points) and 9.1 min (4×4×4 k-mesh) on 16 vCPUs.", "Our DFT code, G₀W₀@r²SCAN quasiparticle energies with their ground state, 3 runs (8 atoms, 4 k-points): from 27 s (516 bands, 100 eV screening cutoff) to 11 min (1,030 bands, 165 eV screening cutoff) on 4 vCPUs (Intel Xeon), summing to 14 min.", "Our DFT code, G₀W₀@r²SCAN quasiparticle energies with their ground state (8 atoms, 4 k-points, 1,966 bands, 260 eV screening cutoff): 7.7 min on 16 vCPUs (Intel Xeon).", "Our DFT code, r²SCAN single point with band energies (8 atoms, 5×5×5 k-mesh, bands at 10 k-points): 19 s on 4 vCPUs (Intel Xeon)."]}}